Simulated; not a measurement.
{"formula": "YIr3Si2", "space_group": "P6/mmm", "property": "Bader charges", "method": {"name": "r²SCAN, with Bader's analysis of the density", "program": "our DFT code", "known_error": "In our tests on over 100 crystals, our DFT code's and VASP's mean charges of an element differed by 0.01 e in the median, and by about 0.3 e at most, in perchlorates, where our DFT code's match a calculation with all the electrons."}, "notes": ["A Bader charge is not an oxidation state: in a salt it's usually smaller, and in an alloy it also counts how the atoms share the space.", "Our own script averages the atoms' charges, and gives any maximum of the density on a bond between two like atoms of a non-metal or metalloid to those atoms.", "Electrons between the atoms, as in an electride, count as an atom's unless the density has a maximum there.", "The values leave out spin–orbit coupling."], "caution": "The crystal's structure or ground state is in some doubt; see the notes after the results.", "structure": {"cell": {"a": 5.52, "c": 3.664}, "sites": [["Y", "1a", 0, 0, 0], ["Ir", "3g", 0.5, 0, 0.5], ["Si", "2c", "1/3", "2/3", 0]], "relaxed_in": "r²SCAN", "starting_structure": "a calculated one from the Alexandria database"}, "values": {"mean_charges_e": {"Y": 1.89, "Ir": -1.37, "Si": 1.11}, "mean_basin_volumes_Å3": {"Y": 14.7, "Ir": 20.9, "Si": 9.6}}, "ground_state": {"method": "r²SCAN", "program": "our DFT code", "energy_above_hull_meV_per_atom": 68, "magnetic_order": "none"}, "notes_on_the_results": {"notes": ["The remaining notes are on the crystal's structure and ground state.", "Another structure of this formula, one built by analogy with a form of CeIr₃Si₂, in space group Imma, lies 37 meV per atom below the crystal."]}, "run_times": {"this_property": ["Our DFT code, r²SCAN single point with Bader charges (6 atoms, 1,134 k-points): 52 s on 4 vCPUs (Intel Xeon)."]}}